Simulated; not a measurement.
{"formula": "Ca2Au", "space_group": "C2/m", "property": "Bader charges", "method": {"name": "r²SCAN, with Bader's analysis of the density", "program": "our DFT code", "known_error": "In our tests on over 100 crystals, our DFT code's and VASP's mean charges of an element differed by 0.01 e in the median, and by about 0.3 e at most, in perchlorates, where our DFT code's match a calculation with all the electrons."}, "notes": ["Sites are numbered by element in the order of the structure's list, and are given only where an element's atoms differ by 0.05 e or more.", "A Bader charge is not an oxidation state: in a salt it's usually smaller, and in an alloy it also counts how the atoms share the space.", "Our own script averages the atoms' charges, and gives any maximum of the density on a bond between two like atoms of a non-metal or metalloid to those atoms.", "Electrons between the atoms, as in an electride, count as an atom's unless the density has a maximum there.", "The values leave out spin–orbit coupling."], "structure": {"cell": {"a": 13.002, "b": 4.035, "c": 8.694, "beta": 125.58}, "sites": [["Ca", "4i", 0.0818, 0, 0.384], ["Ca", "4i", 0.3272, 0, 0.9197], ["Au", "4i", 0.3769, 0, 0.3128]], "relaxed_in": "r²SCAN", "starting_structure": "a calculated one from the Alexandria database"}, "values": {"mean_charges_e": {"Ca": 1.09, "Au": -2.19}, "charges_of_unlike_sites_e": {"Ca1": 1.26, "Ca2": 0.93}, "mean_basin_volumes_Å3": {"Ca": 22.1, "Au": 48.5}}, "ground_state": {"method": "r²SCAN", "program": "our DFT code", "energy_above_hull_meV_per_atom": 35, "magnetic_order": "none"}, "notes_on_the_results": {"notes": ["The remaining notes are on the crystal's structure and ground state.", "Another structure of this formula, one from Alexandria in space group Pnma, lies 30 meV per atom below the crystal."]}, "run_times": {"this_property": ["Our DFT code, r²SCAN single point with Bader charges (6 atoms, 480 k-points): 24 s on 4 vCPUs (Intel Xeon)."]}}